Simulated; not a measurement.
{"formula": "Fe3Pt", "space_group": "I4/mmm", "property": "relaxed structure and formation energy", "method": {"name": "r²SCAN", "program": "dft", "known_error": "On magnetic metals in our tests, it missed measured formation enthalpies by 0.08 eV per atom and volumes by 2% on average. Its competing phases and elements may have used any of our builds. Put on one zero, their energies agreed within 0.13 meV per atom in nine of ten, but about one magnetic run in fifty ended in another state."}, "notes": ["A learned potential took the relaxation's first steps, and DFT finished it. No distortion of lower symmetry was looked for, except any that an order of spins or orbitals brings, so the crystal may be unstable against one.", "The values with spin–orbit coupling rest on a further run, with no atom moved and the spins started along c. All the others leave it out.", "The hull is built from a list of measured and predicted phases of these elements, in the same method. Most of those were relaxed by a learned potential and then loosely by DFT, which in a few left the potential's cell as it was.", "In our tests the cohesive energies of 22 transition metals missed by 0.4 eV per atom on average, and a compound carries its elements' errors in proportion.", "The states at the Fermi level are averaged over about 0.1 eV.", "A label such as Fe1 counts that element's sites, in the structure's order.", "The formation energy is relative to ferromagnetic bcc Fe and fcc Pt.", "r²SCAN puts the magnetic metals Cr, Fe and Co too low in energy beside many of their compounds, so one that has been made can seem unstable, most of all where that element is among its competing phases. In our tests, the formation energies of CoSb, Co₂P, Zr₂Co, HfCo₂, FeGe, FeSi and Cr₃Si lay about 0.1 to 0.2 eV per atom above measured ones, but those of Pt's alloys with Cr or Fe (CrPt₃, FePt, FePt₃ and Fe₃Pt) lay about as far below.", "r²SCAN can give a metal moments that are too large, or that the real one lacks, and can choose the wrong order."], "values": {"formation_energy_eV_per_atom": -0.158, "energy_above_hull_meV_per_atom": 49, "cohesive_energy_eV_per_atom": 5.08, "band_gap_eV": 0.0, "states_at_fermi_level_per_eV_per_atom": 0.51, "unenhanced_sommerfeld_coefficient_mJ_per_K2_per_mol_of_atoms": 1.21, "density_g_per_cm3": 11.47, "volume_Å3_per_atom": 13.13, "magnetic_order": "ferromagnetic", "kind_of_order_is_decided_in_this_method": true, "net_moment_μB_per_formula_unit": 9.27, "formation_energy_with_spin_orbit_eV_per_atom": -0.155, "band_gap_with_spin_orbit_eV": 0.0, "states_at_fermi_level_with_spin_orbit_per_eV_per_atom": 0.54, "dimensions_of_bonding": 3, "is_polar": false, "nearest_neighbours_Å": {"Fe–Fe": 2.56, "Fe–Pt": 2.56}, "neighbours": {"Fe1": "4 Pt at 2.56 Å and 8 Fe at 2.70 Å [cuboctahedron]", "Fe2": "8 Fe (4 at 2.56 and 4 at 2.70 Å) and 4 Pt at 2.70 Å [cuboctahedron]", "Pt": "12 Fe (4 at 2.56 and 8 at 2.70 Å) [cuboctahedron]"}, "shortest_distances_of_other_pairs_Å": {"Pt–Pt": 3.62}, "lowest_mixture_of_other_formulas": [{"formula": "Fe5Pt", "space_group": "Cmmm", "share_of_atoms": 0.75, "formation_energy_eV_per_atom": -0.16, "structure_is_from": "Alexandria"}, {"formula": "FePt", "space_group": "P4/mmm", "share_of_atoms": 0.25, "formation_energy_eV_per_atom": -0.341, "structure_is_from": "the Materials Project"}], "energy_above_that_mixture_meV_per_atom": 47}, "measured": ["Measured on Fe3Pt (Cu3Au (L1_2) type, ordered, Pm-3m): saturation moment per atom 2.2 μB (extrapolated to 0 K, magnetization).", "Measured on Fe0.75Pt0.25 (Pm-3m): saturation moment per atom 2.15 μB.", "Measured on Fe3Pt (Pm-3m): volume 12.97 Å³/atom (diffraction).", "Measured on Fe3Pt (Pm-3m): volume 14.49 Å³/atom (diffraction)."], "structure": {"cell": {"a": 3.618, "c": 8.023}, "sites": [["Fe", "2a", 0, 0, 0], ["Fe", "4d", 0, 0.5, 0.25], ["Pt", "2b", 0, 0, 0.5]], "relaxed_in": "r²SCAN", "before_relaxation": {"source": "a calculated one from the Open Quantum Materials Database", "space_group": "I4/mmm", "cell": {"a": 3.665, "c": 7.701}, "sites": [["Fe", "2a", 0, 0, 0], ["Fe", "4d", 0, 0.5, 0.25], ["Pt", "2b", 0, 0, 0.5]]}}, "notes_on_the_results": {"notes": ["The crystal lies 49 meV per atom above another structure of this formula, one from Alexandria in space group Pm-3n. That structure has a formation energy of −0.207 eV per atom and 13.2 Å³ per atom, and is listed with 8 atoms in its primitive cell. On its own mesh of k-points, that structure's gap is zero in r²SCAN.", "Another structure of this formula, a measured one (COD 1523353) in space group Pm-3m, lies 3 meV per atom above the crystal, which counts as a tie, and has nearly the same volume.", "The relaxed crystal is itself among the listed phases, one built by analogy with a form of Ni₃Pt."]}, "run_times": {"relaxation_and_ground_state": ["The learned potential PET-OMat, first guess at the structure, which DFT may not use (4 atoms): 10 s on 4 vCPUs (Intel Xeon).", "r²SCAN single point, 11 runs: from 6 s (4 atoms, 200 k-points, spin-polarised) to 25 s (8 atoms, 432 k-points, spin-polarised, light settings) on 4 vCPUs, summing to 2.1 min.", "r²SCAN single point, 5 runs (spin-polarised): from 9 s (8 atoms, 512 k-points, light settings) to 13 s (8 atoms, 960 k-points) on 16 vCPUs, summing to 55 s.", "r²SCAN relaxation (4 atoms, 800 k-points, spin-polarised, 7 steps): 17 s on 4 vCPUs (AMD EPYC).", "r²SCAN relaxation, 7 runs (spin-polarised): from 9 s (8 atoms, 392 k-points, 6 steps) to 26 s (8 atoms, 400 k-points, 9 steps) on 16 vCPUs, summing to 1.7 min.", "r²SCAN single point with band energies (4 atoms, 3,888 k-points, bands at 336 k-points, spin-polarised): 10 s on 16 vCPUs (AMD EPYC).", "r²SCAN single point with density of states (4 atoms, 3,087 k-points, spin-polarised): 10 s on 16 vCPUs (AMD EPYC).", "r²SCAN+SOC single point with density of states (4 atoms, 3,087 k-points): 20 s on 16 vCPUs (Intel Xeon).", "Together these used 63 vCPU-minutes."]}}